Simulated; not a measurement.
{"formula": "LaRu2In2B", "space_group": "P4/mmm", "property": "Bader charges", "method": {"name": "r²SCAN, with Bader's analysis of the density", "program": "our DFT code", "known_error": "In our tests on over 100 crystals, our DFT code's and VASP's mean charges of an element differed by 0.01 e in the median, and by about 0.3 e at most, in perchlorates, where our DFT code's match a calculation with all the electrons."}, "notes": ["A Bader charge is not an oxidation state: in a salt it's usually smaller, and in an alloy it also counts how the atoms share the space.", "Our own script averages the atoms' charges, and gives any maximum of the density on a bond between two like atoms of a non-metal or metalloid to those atoms.", "Electrons between the atoms, as in an electride, count as an atom's unless the density has a maximum there."], "values": {"mean_charges_e": {"La": 1.5, "Ru": -0.49, "In": -0.06, "B": -0.4}, "mean_basin_volumes_Å3": {"La": 22.8, "Ru": 18.6, "In": 21.1, "B": 10.2}}, "structure": {"cell": {"a": 4.307, "c": 6.056}, "sites": [["La", "1a", 0, 0, 0], ["Ru", "2e", 0, 0.5, 0.5], ["In", "2h", 0.5, 0.5, 0.2343], ["B", "1b", 0, 0, 0.5]], "relaxed_in": "r²SCAN", "starting_structure": "a calculated one from the Alexandria database"}, "ground_state": {"method": "r²SCAN", "program": "our DFT code", "energy_above_hull_meV_per_atom": 37, "magnetic_order": "none"}, "run_times": {"this_property": ["Our DFT code, r²SCAN single point with Bader charges (6 atoms, 768 k-points): 26 s on 4 vCPUs (AMD EPYC)."]}}